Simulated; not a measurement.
{"formula": "Sn3O4", "space_group": "Pbam", "property": "large polarons", "method": {"name": "r²SCAN, by Fröhlich's model and Feynman's solution of it, from the band masses, the Born charges and the vibrations at Γ", "program": "dft", "known_error": "In our tests on six simple semiconductors and halides, the electrons' coupling lay within 20% of the value that follows from measurements in five (listed by Devreese, arXiv:cond-mat/0004497) and was half of it in CuCl (whose measured phonon we took from memory), and holes, edges of d or f bands and compounds of Pb, Bi or Po weren't tested."}, "notes": ["Spin–orbit coupling is left out. Where an edge is made of the levels of Sn, other than s levels, it can change that carrier's mass severalfold, and the other values change with the mass.", "Masses are in electron masses, at the polar phonons' energy from each band edge, and α is the Fröhlich coupling. The model leaves out short-range forces, which can trap a carrier whatever its α.", "Here k is in the reciprocal vectors of the cell that is given.", "The remaining notes are on the crystal's structure and ground state.", "The gap in r²SCAN is typically 20 to 30% too narrow, by our tests."], "caution": "Some of these results are doubtful; see the notes after them.", "structure": {"cell": {"a": 7.695, "b": 9.302, "c": 3.234}, "sites": [["Sn", "2a", 0, 0, 0], ["Sn", "4h", 0.1054, 0.3164, 0.5], ["O", "4g", 0.1682, 0.1726, 0], ["O", "4h", 0.1219, 0.8959, 0.5]], "relaxed_in": "r²SCAN", "starting_structure": "a guess, made by putting other elements into another crystal's structure, and relaxing or resizing it with learned potentials"}, "values": {"electron_frohlich_coupling": null, "electron_polaron_binding_meV": null, "electron_polaron_mass_m_e": null, "hole_frohlich_coupling": 2.29, "hole_polaron_binding_meV": 112, "hole_polaron_mass_m_e": 1.5, "mean_longitudinal_polar_phonon_meV": 48}, "ground_state": {"method": "r²SCAN", "program": "dft", "energy_above_hull_meV_per_atom": 118, "magnetic_order": "none"}, "notes_on_the_results": {"notes": ["ε∞ is 5.30 and ε₀ is 15.3, and 1/ε∞ − 1/ε₀, as a mean over directions, is 0.125. The longitudinal polar modes that screen most lie between 19 and 75 meV. One mean stands for them only roughly.", "Electrons, at a point near k = (0.41, 0, 0): the conductivity mass is 0.44, and α uses ⟨√m⟩² = 0.51. Summed over the polar modes, α is 1.61, and with a mean phonon of 48 meV the length √(ħ/2mω) is 12.5 Å. The polaron is bound by 78.3 meV, and its mass is 0.61. By direction and band, the masses run from about 0.35 to 1.7 or more, so one mass stands for them only roughly. None of these numbers for the electrons counts as a value, since in r²SCAN another valley at the zone-boundary point k = (0, 0, 0.5), or a flat stretch of the band, lies within 0.05 eV of their edge, and the model leaves that out.", "Holes, at a point near k = (0, 0.44, 0.5): the conductivity mass is 0.94, and α uses ⟨√m⟩² = 1.0, over 2 bands. Summed over the polar modes, α is 2.29, and with a mean phonon of 47 meV the length √(ħ/2mω) is 8.9 Å. The polaron is bound by 112 meV, and its mass is 1.5. The bands' mixing, which is left out, would make the polaron heavier. By direction and band, the masses run from about 0.52 to 2.1 or more, so one mass stands for them only roughly.", "With so narrow a calculated gap, ε∞ and a light band's mass can be far off, and the polarons' values with them.", "The remaining notes are on the crystal's structure and ground state.", "Another structure of this formula, one built by analogy with a form of Pb₃O₄, in space group P4_2/mbc, lies 81 meV per atom below the crystal."]}, "run_times": {"this_property": ["r²SCAN DFPT Γ-point phonons, permittivity and Born charges with their ground state (14 atoms, 96 k-points, further k-points of its own for the field's response): 72 s on 16 vCPUs (Intel Xeon).", "r²SCAN single point with band energies, 2 runs (14 atoms, 40 k-points, bands at 99 k-points): 6 to 7 s each on 16 vCPUs (AMD EPYC).", "r²SCAN single point with band energies, 5 runs (14 atoms, 40 k-points): from 8 s (bands at 15 k-points) to 22 s (bands at 28 k-points) on 4 vCPUs, summing to 75 s.", "Together these used 28 vCPU-minutes."]}}